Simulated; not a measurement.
{"formula": "ZnTi(SO4)3", "space_group": "R3c", "property": "refractive index and optical absorption", "method": {"name": "r²SCAN by independent particles, moved to HSE06's gap, without excitons, local fields, phonons or spin–orbit coupling", "program": "dft", "known_error": "In our tests on 54 crystals with direct gaps over 1.2 eV, it missed the refractive index measured below the gap by 3% on average, while Abbe numbers were about a quarter too high, and absorption near the edge was often only half the measured."}, "notes": ["The onsets share the error of HSE06's gap. In our tests on 35 oxides of early transition metals to which it gave over 4 eV, HSE06's gap was always wider than the measured one, mostly an edge of absorption, by 1.0 eV on average.", "Coordinates of k are in the reciprocal axes of the conventional cell.", "The remaining notes are on the crystal's structure and ground state.", "The gap in r²SCAN is typically 20 to 30% too narrow, by our tests."], "caution": "The crystal's structure or ground state is in some doubt; see the notes after the results.", "structure": {"cell": {"a": 8.233, "c": 23.544}, "sites": [["Zn", "6a", 0, 0, 0.0058], ["Ti", "6a", 0, 0, 0.2018], ["S", "18b", -0.0035, 0.2861, 0.1033], ["O", "18b", 0.0785, 0.2272, 0.0591], ["O", "18b", 0.0653, 0.2146, 0.7492], ["O", "18b", 0.1208, 0.4772, 0.1209], ["O", "18b", 0.1785, 0.4498, 0.8199]], "relaxed_in": "r²SCAN", "starting_structure": "a calculated one from the Materials Project"}, "values": {"refractive_index_at_long_wavelengths": 1.74, "electronic_permittivity": 3.01, "refractive_index_at_589_nm": 1.78, "refractive_index_at_589_nm_by_polarisation": {"across c": 1.78, "along c": 1.79}, "birefringence_at_long_wavelengths": 0.008, "birefringence_at_589_nm": 0.011, "abbe_number": 21, "onset_of_direct_absorption_at_1_per_μm_eV": 4.14, "onset_above_band_gap_eV": 0.04, "onset_of_direct_absorption_at_10_per_μm_eV": 4.26, "direct_absorption_at_589_nm_per_μm": 0, "efficiency_of_an_ideal_solar_cell_0.5_μm_thick_by_direct_absorption_percent": 0.0}, "ground_state": {"method": "r²SCAN", "program": "dft", "energy_above_hull_meV_per_atom": 0, "magnetic_order": "none"}, "notes_on_the_results": {"notes": ["Every transition is moved up by 1.24 eV, which makes the least direct gap 4.13 eV, as in HSE06. The band gap in HSE06 is 4.10 eV, and without phonons nothing is absorbed between the two.", "The transition across r²SCAN's least direct gap, at a point near k = (0, 0.33, 0.67), is weak: its Kane energy 2|p|²/m is 0.02 eV, as a mean over polarisations. That is summed over the 2 transitions within about 0.03 eV of the lowest. No transition at that point up to 3.0 eV higher has a mean Kane energy of 1 eV.", "Up to 11 eV, the mean ε₂, smoothed, has peaks of 4.4 at 4.8 eV, 1.3 at 6.5 eV and 1.4 at 8.7 eV.", "The remaining notes are on the crystal's structure and ground state.", "The crystal's relaxation moved far from the starting structure."]}, "run_times": {"this_property": ["HSE06 single point with band energies (34 atoms, 25 k-points, bands at 5 k-points): 82 s on 16 vCPUs (AMD EPYC).", "r²SCAN single point with independent-particle optics, 2 runs (34 atoms, 50 k-points): 53 s (1 k-point for the optics, 63 empty bands) and 15 min (110 empty bands) on 4 vCPUs (AMD EPYC).", "Together these used 87 vCPU-minutes."]}}